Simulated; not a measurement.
{"formula": "AgCd2AlSe4", "space_group": "I-42m", "property": "band gap under pressure", "method": {"name": "r²SCAN+rVV10, from cells of slightly less and more volume with the shape and atoms relaxed, at 0 K", "program": "dft", "known_error": "In our tests of r²SCAN on nine mostly stiff crystals without moments, the gap's dE/d ln V was on average 1.0 eV from the measured one and its dE/dP 7 meV per GPa, though a soft crystal's error per GPa can be many times that."}, "notes": ["The remaining notes are on the crystal's structure and ground state.", "r²SCAN+rVV10 puts Cu's and Ag's filled d levels too high, so such a compound's gap is typically 0.6 to 1.1 eV too narrow, and can close."], "structure": {"cell": {"a": 6.05, "c": 11.49}, "sites": [["Ag", "2a", 0, 0, 0], ["Cd", "4d", 0, 0.5, 0.25], ["Al", "2b", 0, 0, 0.5], ["Se", "8i", 0.2317, 0.2317, 0.3837]], "relaxed_in": "r²SCAN+rVV10", "starting_structure": "a calculated one, made by putting other elements into a structure from the Materials Project or the Crystallography Open Database and relaxing it with the learned potential PET-OMat"}, "values": {"gap_slope_with_pressure_meV_per_GPa": 45.6, "gap_slope_with_log_volume_eV": -2.62, "least_direct_gap_slope_with_log_volume_eV": -2.62, "hydrostatic_bulk_modulus_GPa": 57.4}, "ground_state": {"method": "r²SCAN+rVV10", "program": "dft", "energy_above_hull_meV_per_atom": 0, "band_gap_eV": 1.29, "magnetic_order": "none"}, "notes_on_the_results": {"notes": ["With 2% less and more volume (steps of 0.02 in ln V), and the shape and atoms relaxed, the pressure changes by +1.20 and −1.10 GPa, which is a bulk modulus of 57.4 GPa. Each 1% of volume changes a by 0.29% and c by 0.42%.", "The r²SCAN+rVV10 gap changes by +53 meV when squeezed and by −52 meV when stretched, so dE/d ln V is −2.62 eV and dE/dP is 45.6 meV per GPa.", "The gap stays direct, so the least direct gap has nearly the same slope."]}, "run_times": {"this_property": ["r²SCAN+rVV10 relaxation in a fixed cell, 7 runs (8 atoms, 200 k-points): from 15 s (2 steps) to 53 s (3 steps) on 16 vCPUs, summing to 3.2 min.", "r²SCAN+rVV10 single point with band energies, 3 runs (8 atoms, 75 k-points, bands at 37 k-points): 15 s each on 4 vCPUs (AMD EPYC), summing to 45 s.", "Together these used 54 vCPU-minutes."]}}